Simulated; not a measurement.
{"formula": "Na2Ag2CdBr6", "space_group": "C2/m", "property": "relaxed structure and formation energy", "method": {"name": "r²SCAN+rVV10", "program": "dft"}, "notes": ["A learned potential took the relaxation's first steps, and DFT finished it. No distortion of lower symmetry was looked for, except any that an order of spins or orbitals brings, so the crystal may be unstable against one.", "The hull is built from a list of measured and predicted phases of these elements, in the same method. Most of those were relaxed by a learned potential and then loosely by DFT, which in a few left the potential's cell as it was.", "In our tests the cohesive energies of 22 transition metals missed by 0.4 eV per atom on average, and a compound carries its elements' errors in proportion.", "A label such as Br1 counts that element's sites, in the structure's order.", "The formation energy is relative to bcc Na, fcc Ag, hcp Cd and solid Br₂.", "Our list of phases has no other structure of this formula, so none was compared.", "r²SCAN+rVV10 puts Cu's and Ag's filled d levels too high, so such a compound's gap is typically 1 to 2 eV too narrow, and can close."], "values": {"formation_energy_eV_per_atom": -1.078, "energy_above_hull_meV_per_atom": 21, "cohesive_energy_eV_per_atom": 2.79, "band_gap_eV": 2.44, "gap_is_direct": false, "least_direct_gap_eV": 2.64, "density_g_per_cm3": 4.93, "volume_Å3_per_atom": 26.12, "magnetic_order": "none", "dimensions_of_bonding": 3, "is_polar": false, "nearest_neighbours_Å": {"Cd–Br": 2.73, "Ag–Br": 2.8, "Na–Br": 2.9}, "neighbours": {"Na": "6 Br (2 at 2.90, 2 at 2.92 and 2 at 2.95 Å) [NaBr₆ octahedron, angles 85 to 93°]", "Ag": "6 Br (2 at 2.80 and 4 at 2.91 Å) [AgBr₆ octahedron, angles 86 to 94°]", "Cd": "6 Br (2 at 2.73 and 4 at 2.83 Å) [CdBr₆ octahedron]", "Br1": "1 Cd at 2.73 Å, 2 Ag at 2.91 Å and 2 Na at 2.92 Å", "Br2": "2 Ag at 2.80 and 2.91 Å, 1 Cd at 2.83 Å and 2 Na at 2.90 and 2.95 Å"}, "lowest_mixture_of_other_formulas": [{"formula": "AgBr", "space_group": "Fm-3m", "share_of_atoms": 0.364, "formation_energy_eV_per_atom": -0.436, "structure_is_from": "the Materials Project"}, {"formula": "NaBr", "space_group": "Fm-3m", "share_of_atoms": 0.364, "formation_energy_eV_per_atom": -1.8, "structure_is_from": "the Materials Project"}, {"formula": "CdBr2", "space_group": "P6_3mc", "share_of_atoms": 0.273, "formation_energy_eV_per_atom": -1.048, "structure_is_from": "the Materials Project"}], "energy_above_that_mixture_meV_per_atom": 21}, "structure": {"cell": {"a": 7.133, "b": 12.305, "c": 6.943, "beta": 109.45}, "sites": [["Na", "4g", 0, 0.3328, 0], ["Ag", "4h", 0, 0.171, 0.5], ["Cd", "2a", 0, 0, 0], ["Br", "4i", 0.2347, 0, 0.759], ["Br", "8j", 0.2402, 0.1621, 0.2528]], "relaxed_in": "r²SCAN+rVV10", "before_relaxation": {"source": "a calculated one from the Alexandria database", "space_group": "C2/m", "cell": {"a": 7.332, "b": 12.653, "c": 7.049, "beta": 107.76}, "sites": [["Na", "4g", 0, 0.334, 0], ["Ag", "4h", 0, 0.1695, 0.5], ["Cd", "2a", 0, 0, 0], ["Br", "4i", 0.2374, 0, 0.7678], ["Br", "8j", 0.2246, 0.1644, 0.2518]]}}, "notes_on_the_results": {"notes": ["Through its 6 Br, Na shares edges with 3 Na, 4 Ag and 3 Cd, and corners with 4 Ag. Through its 6 Br, Ag shares edges with 4 Na, 3 Ag and 2 Cd, and corners with 4 Na and 2 Cd. Through its 6 Br, Cd shares edges with 6 Na and 4 Ag, and corners with 4 Ag.", "No moments survive from a start with parallel spins.", "The band gap is indirect, from a point near k = (0.44, 0, 0.31) to Γ. The least direct gap lies at Γ. Here k is in the reciprocal axes of the conventional cell."], "on_the_method": {"known_error": "On compounds with a large volume per atom in our tests, it missed measured formation enthalpies by 0.06 eV per atom and volumes by 1.7% on average. Its competing phases and elements may have used any of our builds. Put on one zero, their energies agreed within 0.13 meV per atom in nine of ten, but about one magnetic run in fifty ended in another state."}}, "run_times": {"relaxation_and_ground_state": ["The learned potential PET-MAD, first guess at the structure, which DFT may not use (11 atoms): 14 s on 4 vCPUs (AMD EPYC).", "r²SCAN+rVV10 single point (11 atoms, 36 k-points, spin-polarised): 21 s on 4 vCPUs (Intel Xeon).", "r²SCAN+rVV10 single point (11 atoms, 135 k-points): 12 s on 16 vCPUs (Intel Xeon).", "r²SCAN+rVV10 relaxation (11 atoms, 36 k-points, 6 steps): 9 s on 16 vCPUs (Intel Xeon).", "r²SCAN+rVV10 single point with band energies (11 atoms, 36 k-points, bands at 65 k-points): 7 s on 16 vCPUs (Intel Xeon).", "r²SCAN+rVV10 single point with band energies (11 atoms, 36 k-points, bands at 32 k-points): 21 s on 4 vCPUs (Intel Xeon).", "Together these used 11 vCPU-minutes."]}}